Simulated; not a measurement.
{"formula": "Tl3Bi2CrS6", "space_group": "C2/m", "property": "refractive index and optical absorption", "method": {"name": "r²SCAN+rVV10 by independent particles, moved to HSE06's gap, without excitons, local fields, phonons or spin–orbit coupling", "program": "dft", "known_error": "We have no test on magnets, and in our tests on 54 other crystals with direct gaps over 1.2 eV, it missed the refractive index measured below the gap by 3% on average."}, "notes": ["Spin–orbit coupling, which is left out, may change the gap and this spectrum.", "HSE06 can open a false gap in a magnetic chalcogenide, pnictide or intermetallic compound of V, Cr, Fe, Co or Ni that is really a metal, or make a real gap far too wide: in one of our tests three times the measured one.", "The onsets share the error of HSE06's gap. In our tests on 44 magnetic insulators of 3d metals, HSE06 missed the measured gap, mostly an edge of absorption, by 0.7 eV on average, and was usually too wide.", "The remaining notes are on the crystal's structure and ground state.", "The ground state's two gaps alone don't show whether spin–orbit coupling has inverted the bands.", "Without spin–orbit coupling, the gap in r²SCAN+rVV10 of a compound of Pb, Bi or Po can be far wider than the real one, as it is in PbTe and Bi₂Te₃.", "With spin–orbit coupling a gap in r²SCAN+rVV10 is usually too narrow, unless the bands are inverted, so it needn't be nearer the real one than the gap without.", "r²SCAN+rVV10 can choose the wrong magnetic order, or give one to a crystal that really has none."], "caution": "Some of these results are doubtful; see the notes after them.", "structure": {"cell": {"a": 6.847, "b": 11.73, "c": 7.658, "beta": 106.78}, "sites": [["Tl", "2a", 0, 0, 0], ["Tl", "4g", 0, 0.3245, 0], ["Bi", "4h", 0, 0.1667, 0.5], ["Cr", "2d", 0, 0.5, 0.5], ["S", "4i", 0.2738, 0, 0.7068], ["S", "8j", 0.2105, 0.3522, 0.6934]], "relaxed_in": "r²SCAN+rVV10", "starting_structure": "a calculated one from the Alexandria database"}, "values": {"refractive_index_at_long_wavelengths": 3.46, "electronic_permittivity": 12.0, "refractive_index_at_589_nm": 4.19, "refractive_index_at_589_nm_by_polarisation": {"along b": 4.0, "nearly perpendicular to the bc plane": 4.05, "at 5° from c": 4.49}, "birefringence_at_long_wavelengths": 0.048, "birefringence_at_589_nm": 0.484, "abbe_number": null, "onset_of_direct_absorption_at_1_per_μm_eV": 1.6, "onset_above_band_gap_eV": 0.33, "onset_of_direct_absorption_at_10_per_μm_eV": 1.96, "direct_absorption_at_589_nm_per_μm": 13, "efficiency_of_an_ideal_solar_cell_0.5_μm_thick_by_direct_absorption_percent": 23.4}, "ground_state": {"method": "r²SCAN+rVV10", "program": "dft", "energy_above_hull_meV_per_atom": 35, "magnetic_order": "antiferromagnetic"}, "notes_on_the_results": {"notes": ["Every transition is moved up by 0.30 eV, which makes the least direct gap 1.40 eV, as in HSE06. The band gap in HSE06 is 1.27 eV, and without phonons nothing is absorbed between the two.", "The transition across r²SCAN+rVV10's least direct gap is forbidden or nearly so: its Kane energy 2|p|²/m is under 0.01 eV. The first transition at that point whose mean Kane energy is 1 eV or more lies 0.69 eV higher.", "Some polarisation reaches 1 per μm at 1.56 eV, and at 1.67 eV all of them do, a spread of 0.11 eV. The first polarisation lies along b and the last at 28° from c, 90° apart.", "Up to 8 eV, the mean ε₂, smoothed by 0.1 eV, has a peak of 20 at 3.6 eV.", "Light of 589 nm lies above the direct gap, so the index there is the real part of a complex one, which we haven't tested and which can change fast with the wavelength. The mean index rises by 0.1714 from 656 to 486 nm, for an Abbe number of 18.6, which doesn't count, since the crystal absorbs at or near those wavelengths.", "Sunlight (AM1.5G) offers 36.8 mA/cm² above the band gap of 1.27 eV, of which a film 500 nm thick on a mirror, with no reflection at its front, absorbs 26.4 by direct transitions. With only the radiative loss of a perfect absorber with that gap, a film's efficiency would be 23.4%.", "In a magnet one shift for all transitions is crude, and those within an ion's own shell, which colour many such crystals, are missing. With Tl and Bi, spin–orbit coupling could lower the edge by anything from almost nothing to about 1.2 eV, and no value from this spectrum is corrected for that. If p, d or f levels of Tl and Bi form a band edge, spin–orbit coupling mixes them, which can brighten a weak or forbidden transition, though not one that parity forbids, and can shrink the spread between polarisations."]}, "run_times": {"this_property": ["HSE06 single point with band energies (24 atoms, 12 k-points, bands at 4 k-points, spin-polarised): 1.8 min on 16 vCPUs (Intel Xeon).", "PBEsol+U single point (24 atoms, 9 k-points, spin-polarised): 24 s on 4 vCPUs (Intel Xeon).", "HSE06 single point (24 atoms, 12 k-points, spin-polarised): 63 s on 16 vCPUs (Intel Xeon).", "r²SCAN+rVV10 single point with independent-particle optics (24 atoms, 80 k-points, 20-point k-mesh for the optics, 237 bands, k·p interpolation between the k-points, spin-polarised): 2.0 min on 16 vCPUs (Intel Xeon).", "r²SCAN+rVV10 single point with independent-particle optics (24 atoms, 80 k-points, 1 k-point for the optics, 46 empty bands, spin-polarised): 67 s on 16 vCPUs (Intel Xeon).", "Together these used 97 vCPU-minutes."]}}